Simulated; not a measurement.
{"formula": "WN2", "space_group": "Fd-3m", "property": "phonon spectrum", "method": {"name": "harmonic phonons by finite displacements in r²SCAN", "program": "The DFT code for the forces and phonopy 4.13 for the interpolation, with our own scripts for the force constants and sums", "known_error": "In our tests of r²SCAN on insulators without moments, the highest optical frequency at Γ, without any longitudinal shift, was typically 1.3% from the measured one (91 crystals) and the entropy at 298 K 1.2% (62), with nine in ten within about 6 and 4%, but one soft polar mode was 30% too low."}, "notes": ["The force constants are from frozen waves at 6 distinct wavevectors, on a superlattice that is at least 17 Å across.", "The LO–TO splitting is from Born charges and ε∞ found by perturbation theory with r²SCAN.", "The sums over the modes are given whether or not the crystal survives to each temperature, and leave out anharmonicity and thermal expansion.", "An instability between the calculated wavevectors could be missed, as could a weak one to a uniform strain.", "The Debye temperature is that of a Debye spectrum with the same mean frequency, and can lie far from the usual one, which rests on the sound waves.", "The dispersion's lines are in the reciprocal axes of the conventional cell, and run from Γ up to the wave that doubles the primitive cell. A point with * is interpolated, which is least sure for the lowest branches, and can make a real mode imaginary. At ζ = 0 the longitudinal modes have their shift for that direction.", "The values leave out spin–orbit coupling."], "caution": "The crystal's structure or ground state is in some doubt; see the notes after the results.", "values": {"has_imaginary_modes": false, "highest_frequency_cm-1": 1251, "optical_frequencies_at_gamma_cm-1": [70, 70, 70, 302, 302, 302, 346, 346, 346, 372, 372, 655, 655, 655, 1251], "frequencies_at_zone_boundary_cm-1": {"L": [14, 14, 73, 181, 205, 238, 238, 238, 238, 340, 340, 365, 365, 377, 729, 729, 1152, 1225], "X": [28, 28, 206, 206, 207, 207, 213, 213, 279, 279, 358, 358, 373, 373, 794, 794, 1192, 1192]}, "dispersion_cm-1": {"(ζ, 0, 0)": {"ζ = 0": [0, 0, 0, 70, 70, 70, 302, 302, 302, 346, 346, 347, 372, 372, 655, 655, 1080, 1251], "ζ = 1/4*": [21, 21, 57, 86, 86, 104, 293, 293, 294, 349, 349, 350, 367, 374, 684, 684, 1093, 1248], "ζ = 1/2": [27, 27, 112, 125, 125, 166, 273, 274, 274, 349, 353, 353, 358, 376, 741, 741, 1125, 1237], "ζ = 3/4*": [28, 28, 162, 169, 169, 227, 243, 245, 245, 320, 357, 357, 367, 376, 781, 781, 1161, 1218], "ζ = 1": [28, 28, 206, 206, 207, 207, 213, 213, 279, 279, 358, 358, 373, 373, 794, 794, 1192, 1192]}, "(ζ, ζ, 0)": {"ζ = 0": [0, 0, 0, 70, 70, 70, 302, 302, 302, 346, 346, 347, 372, 372, 655, 655, 1080, 1251], "ζ = 1/4*": [30, 40, 69, 92, 97, 139, 275, 290, 300, 341, 347, 362, 366, 372, 683, 711, 1114, 1244], "ζ = 1/2": [27, 78, 130, 137, 146, 215, 234, 269, 294, 318, 323, 366, 369, 383, 739, 806, 1148, 1225], "ζ = 3/4*": [38, 84, 166, 175, 183, 192, 236, 266, 285, 297, 316, 363, 371, 388, 786, 829, 1175, 1206], "ζ = 1": [28, 28, 206, 206, 207, 207, 213, 213, 279, 279, 358, 358, 373, 373, 794, 794, 1192, 1192]}, "(ζ, ζ, ζ)": {"ζ = 0": [0, 0, 0, 70, 70, 70, 302, 302, 302, 346, 346, 347, 372, 372, 655, 655, 1080, 1251], "ζ = 1/8*": [21, 21, 47, 70, 95, 95, 290, 299, 299, 346, 346, 354, 371, 371, 670, 670, 1098, 1249], "ζ = 1/4*": [28, 28, 72, 95, 145, 145, 266, 289, 289, 344, 344, 366, 368, 368, 700, 700, 1129, 1242], "ζ = 3/8*": [22, 22, 73, 144, 195, 195, 234, 270, 270, 342, 342, 366, 366, 374, 723, 723, 1147, 1231], "ζ = 1/2": [14, 14, 73, 181, 205, 238, 238, 238, 238, 340, 340, 365, 365, 377, 729, 729, 1152, 1225]}}, "density_of_states": {"bin_width_cm-1": 100, "percent_of_modes": [14, 15, 22, 27, 0, 0, 1, 8, 2, 0, 0, 6, 5]}, "mean_frequency_cm-1": 399, "mean_frequency_by_element_cm-1": {"W": 215, "N": 492}, "debye_temperature_of_the_mean_frequency_K": 766, "widest_gap_cm-1": 267, "branch_groups": [{"branches": 14, "range_cm-1": [0, 388], "kinetic_energy_percent": {"N": 58, "W": 42}}, {"branches": 2, "range_cm-1": [655, 835], "kinetic_energy_percent": {"N": 94}}, {"branches": 2, "range_cm-1": [1080, 1251], "kinetic_energy_percent": {"N": 98}}], "zero_point_energy_meV_per_atom": 74.3, "vibrational_free_energy_meV_per_atom": {"50 K": 74, "100 K": 71, "200 K": 59, "298 K": 40, "600 K": -54, "1000 K": -232}, "vibrational_entropy_J_per_K_mol_atoms": {"50 K": 2.8, "100 K": 7.1, "200 K": 15.5, "298 K": 22.3, "600 K": 36.7, "1000 K": 48.5}, "isochoric_heat_capacity_J_per_K_mol_atoms": {"50 K": 4.0, "100 K": 8.9, "200 K": 15.4, "298 K": 18.4, "600 K": 22.4, "1000 K": 23.9}, "isochoric_specific_heat_at_298_K_J_per_g_K": 0.261, "mean_on_site_force_constant_N_per_m": {"W": 785, "N": 310}, "rms_displacement_along_one_axis_at_298_K_Å": {"W": 0.086, "N": 0.142}, "rms_displacement_along_one_axis_at_0_K_Å": {"W": 0.03, "N": 0.069}}, "structure": {"origin_choice": 2, "cell": {"a": 8.504}, "sites": [["W", "8a", 0.125, 0.125, 0.125], ["N", "16c", 0, 0, 0]], "relaxed_in": "r²SCAN", "starting_structure": "a calculated one from the Materials Project"}, "ground_state": {"method": "r²SCAN", "program": "dft", "energy_above_hull_meV_per_atom": 166, "magnetic_order": "none"}, "notes_on_the_results": {"notes": ["The optical frequencies at Γ are without the shift of the longitudinal modes, which takes none above the highest.", "The zone's boundary is listed only where a wave doubles the cell. The softest mode there has 80% of its kinetic energy on W and 20% on N, and moves the atoms mostly across the wavevector. N moves furthest.", "The remaining notes are on the crystal's structure and ground state.", "The crystal's relaxation began in space group Pna2_1 with 12 atoms in the primitive cell, and ended within 0.03 Å of the higher symmetry of space group Fd-3m.", "Another structure of this formula, one from the Materials Project in space group P6_3/mmc, lies 59 meV per atom below the crystal.", "At its size, the gap in r²SCAN is typically 20 to 40% too narrow, by our tests, and can be under half the real one."]}, "run_times": {"this_property": ["r²SCAN single point (6 atoms, 8×8×8 k-mesh): 12 s on 4 vCPUs (AMD EPYC).", "r²SCAN single point, 14 runs: from 12 s (6 atoms, 8×8×8 k-mesh) to 40 s (24 atoms, 128 k-points) on 16 vCPUs (AMD EPYC), summing to 6.1 min.", "r²SCAN DFPT permittivity and Born charges with their ground state (6 atoms, 5×5×5 k-mesh, 8×8×8 k-mesh for the density and further k-points of its own for the field's response): 56 s on 4 vCPUs (AMD EPYC).", "phonopy, phonon spectrum and thermal properties from given force constants (6 atoms): 2 s on 4 vCPUs (AMD EPYC).", "phonopy, phonon density of states from given force constants (6 atoms): 2 s on 4 vCPUs (AMD EPYC).", "phonopy, phonon dispersion from given force constants (6 atoms): 2 s on 4 vCPUs (AMD EPYC).", "Together these used 1.7 vCPU-hours."]}}